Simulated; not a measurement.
{"formula": "BaFeAgP", "space_group": "P4/nmm", "property": "relaxed structure and formation energy", "method": {"name": "r²SCAN", "program": "dft", "known_error": "On magnetic metals in our tests, it missed measured formation enthalpies by 0.08 eV per atom and volumes by 2% on average. Its competing phases and elements may have used any of our builds. Put on one zero, their energies agreed within 0.13 meV per atom in nine of ten, but about one magnetic run in fifty ended in another state."}, "notes": ["A learned potential took the relaxation's first steps, and DFT finished it. No distortion of lower symmetry was looked for, except any that an order of spins or orbitals brings, so the crystal may be unstable against one.", "The hull is built from a list of measured and predicted phases of these elements, in the same method. Most of those were relaxed by a learned potential and then loosely by DFT, which in a few left the potential's cell as it was.", "In our tests the cohesive energies of 22 transition metals missed by 0.4 eV per atom on average, and a compound carries its elements' errors in proportion.", "The states at the Fermi level are averaged over about 0.1 eV.", "Our list of phases has no other structure of this formula, so none was compared.", "r²SCAN puts the magnetic metals Cr, Fe and Co too low in energy beside many of their compounds, so one that has been made can seem unstable, most of all where that element is among its competing phases. In our tests, the formation energies of CoSb, Co₂P, Zr₂Co, HfCo₂, FeGe, FeSi and Cr₃Si lay about 0.1 to 0.2 eV per atom above measured ones, but those of Pt's alloys with Cr or Fe (CrPt₃, FePt, FePt₃ and Fe₃Pt) lay about as far below.", "In square sheets of Fe in tetrahedra, r²SCAN gives moments that are too large, and often a gap. Real crystals with such sheets are mostly metals, with smaller moments or, as in FeSe and LiFeAs, no magnetic order.", "r²SCAN can give a metal moments that are too large, or that the real one lacks, and can choose the wrong order."], "caution": "Some of these results are doubtful; see the notes after them.", "structure": {"origin_choice": 2, "cell": {"a": 3.916, "c": 11.804}, "sites": [["Ba", "2c", 0.25, 0.25, 0.2526], ["Fe", "2a", 0.75, 0.25, 0], ["Ag", "2b", 0.75, 0.25, 0.5], ["P", "2c", 0.25, 0.25, 0.8945]], "relaxed_in": "r²SCAN", "before_relaxation": {"source": "a calculated one from the Alexandria database", "space_group": "P4/nmm", "origin_choice": 2, "cell": {"a": 3.882, "c": 11.816}, "sites": [["Ba", "2c", 0.25, 0.25, 0.2445], ["Fe", "2a", 0.75, 0.25, 0], ["Ag", "2b", 0.75, 0.25, 0.5], ["P", "2c", 0.25, 0.25, 0.9079]]}}, "values": {"formation_energy_eV_per_atom": -0.562, "energy_above_hull_meV_per_atom": 103, "cohesive_energy_eV_per_atom": 3.8, "band_gap_eV": 0.0, "states_at_fermi_level_per_eV_per_atom": 0.36, "unenhanced_sommerfeld_coefficient_mJ_per_K2_per_mol_of_atoms": 0.84, "density_g_per_cm3": 6.09, "volume_Å3_per_atom": 22.62, "magnetic_order": "antiferromagnetic", "kind_of_order_is_decided_in_this_method": true, "net_moment_μB_per_formula_unit": 0.0, "dimensions_of_bonding": 3, "is_polar": false, "nearest_neighbours_Å": {"Fe–P": 2.32, "Ag–Ag": 2.77, "Ba–P": 3.27}, "neighbours": {"Ba": "4 P at 3.27 Å and 4 Ag at 3.52 Å", "Fe": "4 P at 2.32 Å and 4 Fe at 2.77 Å [FeP₄ tetrahedron, angles 107 to 115°]", "Ag": "4 Ag at 2.77 Å and 4 Ba at 3.52 Å", "P": "4 Fe at 2.32 Å and 4 Ba at 3.27 Å [PFe₄Ba₄ square antiprism]"}, "shortest_distances_of_other_pairs_Å": {"Ba–Fe": 3.57, "Ba–Ba": 3.92}, "lowest_mixture_of_other_formulas": [{"formula": "BaAgP", "space_group": "P6_3/mmc", "share_of_atoms": 0.75, "formation_energy_eV_per_atom": -0.888, "structure_is_from": "the Materials Project"}, {"formula": "Fe", "share_of_atoms": 0.25}], "energy_above_that_mixture_meV_per_atom": 103}, "notes_on_the_results": {"notes": ["Through its 4 P, Ba shares edges with 4 Ba and 4 Fe, and corners with 4 Ba (Ba–P–Ba 116°) and 8 Fe. Through its 4 P, Fe shares edges with 4 Ba and 4 Fe, and corners with 8 Ba and 4 Fe (Fe–P–Fe 115°). That count leaves out Ag.", "The formation energy is relative to bcc Ba, ferromagnetic bcc Fe, fcc Ag and black P (measured enthalpies usually start from red P or else from white P, which lies higher).", "In its magnetic order, a distortion strains the crystal by up to 0.9%, which is averaged out in the structure that is given."]}, "run_times": {"relaxation_and_ground_state": ["The learned potential PET-OMat, first guess at the structure, which DFT may not use (8 atoms): 8 s on 4 vCPUs (AMD EPYC).", "r²SCAN single point, 14 runs: from 9 s (8 atoms, 256 k-points, light settings) to 54 s (16 atoms, 128 k-points, spin-polarised, light settings) on 4 vCPUs, summing to 5.7 min.", "r²SCAN single point, 17 runs (spin-polarised): from 11 s (16 atoms, 128 k-points, light settings) to 79 s (32 atoms, 160 k-points) on 16 vCPUs (AMD EPYC), summing to 7.1 min.", "r²SCAN relaxation (8 atoms, 200 k-points, 5 steps): 20 s on 4 vCPUs (AMD EPYC).", "r²SCAN relaxation, 7 runs (spin-polarised): from 15 s (8 atoms, 243 k-points, 7 steps) to 2.0 min (32 atoms, 81 k-points, 7 steps) on 16 vCPUs (AMD EPYC), summing to 4.6 min.", "r²SCAN single point (8 atoms, 256 k-points, spin-polarised, light settings): 56 s on 4 vCPUs (Intel Xeon).", "r²SCAN single point with band energies (16 atoms, 243 k-points, bands at 110 k-points, spin-polarised): 55 s on 16 vCPUs (AMD EPYC).", "Together these used 3.8 vCPU-hours."]}}